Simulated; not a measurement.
{"material": "amorphous Si₂₇Sb₈As₇Se₅₈", "family": "infrared chalcogenide glasses", "design": {"base": "Se", "second": "Si", "second_percent": 27, "third": "Sb", "third_percent": 8, "fourth": "As", "fourth_percent": 7}, "nominal_atomic_percent": {"As": 7.0, "Sb": 8.0, "Se": 58.0, "Si": 27.0}, "method": "One cell of this glass, which learned potentials quenched from the melt and DFT then relaxed. One cell's values scatter about the glass's. The melts were cooled under a load, which was chosen to bring six trial glasses near their measured densities. So fast a quench leaves more disorder than a real glass has, and the composition may really crystallise or unmix. VASP then calculated the cells in r²SCAN+rVV10 at one k-point, without spin. A cell counts as relaxed if no force is over 0.15 eV/Å. A learned potential proposes how the ions follow a strain or a field, and directions in which it slides are pinned. That can leave one cell's modulus a fifth too high. The moduli are Voigt's averages, an upper bound. Neighbours are counted within 0.4 Å of the sum of their covalent radii but not across four-membered rings, and their means are over the atoms. The mean bond length averages each kind of bond's median. The formation energy is from the elements' crystals and molecules, whose runs had their own cutoff and k-meshes, with no correction. The electrons' responses are plain r²SCAN's. The spectrum is of independent electrons on a finer mesh, with the empty bands raised by HSE06's shift. Tauc's line is fitted where α is 100,000 to 400,000 per cm. The index is at 1550 nm, from that spectrum alone. The index leaves out the defects' absorption, below the Tauc gap or under 0.25 eV in r²SCAN. A nearly gapless cell's index can be a fifth from the others'.", "check_against_measurements": {"summary": "Against measurements on chalcogenide films and glasses, this method's mean error, and its root-mean-square error in a change, were: density 3% low and 4% (32 cases, and 1 with no value); Young's modulus 14% low and 20% (32 cases); index 7% high and 11% (18 cases); dielectric constant κ 4% high and 24% (8 cases, and 2 with no value); Tauc gap 22% low and 29% (27 cases). Over amorphous materials of all sorts, they were 1% high and 2% for 50 bond lengths, and 1% high and 13% for 53 coordination numbers. Between like materials the Tauc gap did no better than predicting no change. There were too few cases to judge dielectric constant κ. No formation energy or thermal conductivity was compared.", "properties": {"density": {"bar": "met", "least_change_taken_as_resolved": "10%"}, "Young's modulus": {"bar": "missed, with an error in a change of 20%, against a bar of 13% and 44% for predicting no change", "least_change_taken_as_resolved": "22%"}, "refractive index": {"bar": "missed, with an error in a change of 11%, against a bar of 3.5% and 22% for predicting no change", "least_change_taken_as_resolved": "13%"}, "mean bond length": {"bar": "missed, with an error in a change of 2.7% among films, against a bar of 2% and 22% for predicting no change", "least_change_taken_as_resolved": "4%"}, "mean coordination number": {"bar": "missed, with an error in a change of 13% (15% among films), against a bar of 10% and 69% for predicting no change", "least_change_taken_as_resolved": "17%"}}, "failed": {"Tauc gap, between like materials": "an error in a change of 29%, against a bar of 9% and 24% for predicting no change"}}, "atoms_in_the_cell": {"As": 7, "Sb": 9, "Se": 58, "Si": 27}, "density_g_per_cm3": 3.939, "youngs_modulus_gpa": 21.727, "mean_coordination": 2.693, "mean_bond_length_angstrom": 2.376, "formation_energy_ev_per_atom": -0.315, "static_dielectric_constant": 8.508, "refractive_index": 2.518, "tauc_gap_ev": 1.886, "bulk_modulus_gpa": 14.681, "shear_modulus_gpa": 8.668, "electronic_dielectric_constant": 6.241, "hse06_gap_between_levels_at_gamma_ev": 1.792, "failures": [], "structure_from_the_learned_potential": {"cubic_cell_side_angstrom": 14.275, "positions_angstrom": {"As": [[5.339, 3.332, 5.21], [10.278, 4.847, 8.496], [10.843, 4.683, 10.851], [3.757, 8.88, 8.449], [9.507, 2.556, 11.184], [8.61, 2.011, 8.874], [8.258, 14.11, 11.52]], "Sb": [[2.294, 7.83, 11.802], [3.793, 6.188, 8.18], [0.541, 4.825, 9.964], [11.107, 9.384, 12.412], [13.543, 11.074, 1.999], [6.569, 12.047, 12.002], [12.877, 7.081, 10.05], [7.575, 8.199, 7.185], [13.939, 9.631, 8.98]], "Se": [[6.029, 8.667, 9.241], [11.541, 2.897, 7.872], [3.088, 7.201, 14.183], [11.921, 8.504, 4.187], [4.641, 13.517, 10.985], [8.169, 3.651, 0.222], [1.226, 4.076, 13.615], [0.141, 1.605, 7.282], [9.94, 6.777, 13.799], [12.215, 13.697, 13.888], [3.144, 11.323, 5.282], [1.054, 9.401, 3.026], [11.861, 3.431, 13.672], [3.465, 6.353, 3.604], [10.936, 0.402, 5.601], [2.397, 1.759, 10.234], [0.571, 8.942, 6.6], [8.832, 9.013, 2.506], [11.902, 11.518, 11.033], [4.197, 10.4, 1.425], [1.976, 2.747, 3.615], [11.709, 10.143, 7.737], [12.707, 1.49, 2.573], [7.11, 5.652, 7.343], [13.985, 10.224, 13.73], [1.396, 5.362, 7.62], [3.085, 0.928, 0.158], [7.188, 5.849, 3.437], [0.959, 13.075, 1.82], [3.888, 9.885, 11.953], [9.312, 10.96, 13.604], [7.184, 0.361, 5.963], [6.692, 11.994, 3.446], [13.558, 6.959, 0.946], [10.849, 4.728, 2.516], [6.207, 2.115, 9.061], [4.857, 3.777, 1.342], [0.03, 5.881, 4.489], [9.34, 8.416, 10.633], [8.948, 13.926, 9.24], [3.783, 5.975, 10.77], [5.935, 8.841, 5.277], [6.637, 8.069, 13.927], [10.31, 12.523, 2.507], [8.138, 1.459, 2.808], [1.124, 12.926, 11.93], [12.943, 1.293, 10.791], [9.459, 11.108, 5.609], [6.404, 13.27, 0.04], [9.377, 3.526, 5.547], [3.565, 0.705, 6.734], [5.497, 11.883, 7.76], [11.709, 6.613, 7.82], [4.56, 0.305, 3.13], [13.17, 11.998, 4.989], [5.693, 2.453, 12.589], [1.765, 12.619, 8.525], [7.169, 5.632, 11.335]], "Si": [[13.825, 7.676, 3.135], [10.185, 4.642, 0.345], [3.554, 2.08, 2.071], [4.511, 8.968, 13.963], [3.512, 12.733, 7.045], [0.754, 0.905, 11.621], [5.146, 4.804, 3.354], [8.955, 1.351, 4.934], [6.172, 0.906, 10.978], [7.806, 9.777, 0.601], [7.651, 3.597, 12.258], [6.265, 1.421, 4.137], [7.347, 4.576, 5.344], [13.456, 2.728, 9.053], [12.585, 3.553, 1.58], [12.919, 9.823, 5.83], [1.901, 0.611, 8.289], [13.86, 0.403, 0.905], [0.257, 4.884, 1.271], [1.662, 4.987, 3.131], [6.253, 11.398, 1.292], [13.391, 12.143, 12.675], [8.764, 11.091, 3.427], [1.044, 1.763, 13.805], [10.947, 12.586, 4.683], [9.308, 6.362, 11.605], [4.602, 10.118, 6.584]]}}, "structure_relaxed_by_dft": {"cubic_cell_side_angstrom": 14.316, "positions_angstrom": {"As": [[5.352, 3.352, 5.286], [10.228, 4.801, 8.513], [10.833, 4.682, 10.878], [3.866, 8.71, 8.415], [9.534, 2.537, 11.226], [8.639, 2.011, 8.909], [8.259, 14.1, 11.532]], "Sb": [[2.377, 7.771, 11.64], [3.776, 6.003, 8.083], [0.427, 4.961, 10.053], [11.121, 9.432, 12.412], [13.528, 11.132, 1.991], [6.509, 12.094, 12.003], [12.741, 7.095, 10.059], [7.73, 8.208, 7.347], [13.96, 9.564, 8.981]], "Se": [[6.094, 8.639, 9.333], [11.608, 2.891, 7.908], [3.167, 7.175, 14.054], [11.948, 8.558, 4.142], [4.571, 13.591, 11.073], [8.256, 3.614, 0.221], [1.256, 4.055, 13.724], [0.256, 1.772, 7.317], [9.977, 6.798, 13.831], [12.23, 13.737, 13.926], [3.292, 11.329, 5.37], [1.023, 9.484, 3.014], [11.979, 3.531, 13.697], [3.504, 6.364, 3.623], [10.951, 0.409, 5.61], [2.441, 1.762, 10.303], [0.57, 9.031, 6.572], [8.861, 9.057, 2.441], [11.903, 11.578, 11.045], [4.187, 10.463, 1.264], [1.991, 2.794, 3.699], [11.743, 10.167, 7.733], [12.76, 1.508, 2.54], [7.093, 5.672, 7.382], [13.999, 10.268, 13.758], [1.22, 5.633, 7.718], [3.102, 0.908, 0.227], [7.21, 5.866, 3.492], [0.932, 13.114, 1.822], [3.922, 9.867, 11.843], [9.325, 11.025, 13.583], [7.195, 0.342, 6.017], [6.683, 11.998, 3.395], [13.635, 6.972, 0.933], [10.883, 4.721, 2.515], [6.239, 2.085, 9.095], [4.912, 3.736, 1.417], [0.04, 5.963, 4.504], [9.31, 8.434, 10.684], [8.98, 13.953, 9.245], [3.855, 5.86, 10.669], [6.216, 8.988, 5.387], [6.675, 8.139, 13.867], [10.297, 12.612, 2.499], [8.101, 1.48, 2.861], [1.121, 12.959, 11.995], [13.034, 1.309, 10.8], [9.454, 11.147, 5.581], [6.467, 13.331, 0.008], [9.399, 3.523, 5.603], [3.636, 0.666, 6.834], [5.443, 11.846, 8.03], [11.546, 6.668, 7.819], [4.532, 0.297, 3.214], [13.175, 12.069, 4.98], [5.754, 2.419, 12.67], [1.665, 12.687, 8.516], [7.164, 5.617, 11.421]], "Si": [[13.865, 7.733, 3.116], [10.243, 4.665, 0.33], [3.549, 2.08, 2.148], [4.532, 8.997, 13.867], [3.523, 12.73, 7.168], [0.786, 0.904, 11.668], [5.184, 4.799, 3.416], [8.953, 1.346, 4.971], [6.167, 0.888, 11.022], [7.834, 9.832, 0.54], [7.694, 3.581, 12.309], [6.244, 1.423, 4.218], [7.376, 4.581, 5.396], [13.524, 2.8, 9.096], [12.647, 3.584, 1.583], [12.944, 9.88, 5.808], [1.923, 0.638, 8.336], [13.901, 0.397, 0.877], [0.279, 4.896, 1.324], [1.681, 5.026, 3.179], [6.262, 11.439, 1.225], [13.403, 12.186, 12.696], [8.775, 11.129, 3.392], [1.077, 1.744, 13.867], [10.945, 12.642, 4.68], [9.299, 6.362, 11.649], [4.739, 10.11, 6.686]]}}, "run_times": ["melt and quench on a learned NEP in LAMMPS, and an anneal on PET-MAD-S 1.6, 6 runs (96 to 101 atoms): 1,195 to 1,603 s each on 4 vCPUs (AMD EPYC).", "r²SCAN+rVV10 relaxation in VASP, 6 runs (96 to 101 atoms): 426 to 4,192 s each on 16 vCPUs (AMD EPYC, Intel Xeon).", "r²SCAN response to a field in VASP, with no result: 213 s on 16 vCPUs (AMD EPYC).", "r²SCAN+rVV10 elastic constants in VASP, 6 runs (96 to 101 atoms): 764 to 1,962 s each on 16 vCPUs (AMD EPYC, Intel Xeon).", "HSE06 levels in VASP, 4 runs (96 to 101 atoms): 135 to 1,228 s each on 16 vCPUs (AMD EPYC, Intel Xeon).", "r²SCAN optical spectrum in VASP, 4 runs (96 to 101 atoms): 395 to 827 s each on 16 vCPUs (AMD EPYC).", "r²SCAN response to a field in VASP, 3 runs (99 to 101 atoms): 1,166 to 2,087 s each on 16 vCPUs (AMD EPYC, Intel Xeon).", "r²SCAN+rVV10 force constants in VASP, 3 runs (99 to 101 atoms): 440 to 1,199 s each on 16 vCPUs (AMD EPYC, Intel Xeon)."]}